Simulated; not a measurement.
{"formula": "HfNiCu", "space_group": "Cmmm", "property": "optical response and colour of a metal", "method": {"name": "r²SCAN", "program": "dft", "known_error": "In our tests on 21 metals, its reflectance near 633 nm missed the measured one by 4 percentage points in the median, but by 19 to 28 in copper, TiN and AuAl₂, and in an earlier test by 38 in VN."}, "notes": ["The spectrum is that of independent particles, without local fields or spin–orbit coupling. The free electrons' damping isn't calculated, but taken as 0.1 eV. The transitions between bands are smeared by 0.1 eV, and their lifetimes, which would smooth peaks and dips, are left out.", "A reflectance is a flat surface's at normal incidence, and the colour is that of its mirror reflection in daylight. They and ε are means over polarisations. The film is free-standing and has that mean ε, and the sunlight is AM1.5G. The sphere is far smaller than the wavelength, and a value for a range is a mean over photon energy.", "r²SCAN puts the filled d bands of Cu too high, so any transitions from them begin too low, in a true metal by some tenths of an eV.", "The lowest plasmon is taken as the first energy at which ε₁ rises through zero with an ε₂ under 2, or under 5 if that zero is sharp. The strongest peak of energy loss can lie far higher. Over 8 eV ε₁ often grazes zero, so the plasmon can be many eV wide, and another zero could have counted. Its energy hasn't been tested against measurement."], "structure": {"cell": {"a": 4.597, "b": 8.175, "c": 4.579}, "sites": [["Hf", "2a", 0, 0, 0], ["Hf", "2c", 0.5, 0, 0.5], ["Ni", "4i", 0, 0.3345, 0], ["Cu", "4j", 0, 0.1756, 0.5]], "relaxed_in": "r²SCAN", "starting_structure": "a calculated one from the Alexandria database"}, "values": {"unscreened_plasma_energy_of_free_electrons_eV": 4.2, "least_unscreened_plasma_energy_over_polarisations_eV": 3.57, "polarisation_of_plasmon_and_onset": "along a", "lowest_plasmon_eV": 12.5, "interband_onset_eV": null, "reflectance_percent": {"450 nm": 49, "550 nm": 45, "633 nm": 45, "650 nm": 45}, "permittivity_at_633_nm": {"ε1": 11, "ε2": 16}, "interband_ε2": {"0.5 eV": 18, "0.75 eV": 15, "1 eV": 14, "1.25 eV": 13, "1.5 eV": 13, "2 eV": 16, "3 eV": 21, "5 eV": 11}, "colour_CIELAB": {"L*": 73, "a*": 1, "b*": -3, "C*": 4}, "sunlight_absorbed_by_an_opaque_piece_percent": 51, "daylight_through_a_10_nm_film_percent": 25, "width_of_hyperbolic_range_eV": 0.0, "absorption_of_a_small_sphere_in_water_um2_per_um3": {"400 to 700 nm": 9.4, "700 to 1350 nm": 6.3}, "mean_interband_ε2_from_800_to_2500_nm": 14}, "ground_state": {"method": "r²SCAN", "program": "dft", "energy_above_hull_meV_per_atom": 63, "magnetic_order": "none"}, "notes_on_the_results": {"notes": ["The free electrons' plasma energy is 4.20 eV (4.6 along a, 3.6 along b and 4.3 along c). The plasmon is given for light polarised along a, where the crystal conducts best. That polarisation's ε₁ first rises through zero at 1.15 eV, but with an ε₂ of 14 that is too damped to count as a plasmon. The lowest zero that is sharp, or has little loss, is the plasmon at 12.50 eV.", "Up to 8 eV, the mean ε₂ of the transitions between bands has a local peak of 21 at 3.0 eV. For light polarised along a, the ε₂ of the transitions between bands is already over 1 at 0.3 eV, the lowest energy that is looked at, so no onset is given. A clear window, in which it stays under 1 just above the plasmon, is looked for only where the plasmon lies under 5 eV.", "At 633 nm, depending on the polarisation, it reflects 45% along a, 47% along b and 43% along c, a contrast of 4 points.", "The absorption of a small sphere of it in water has no strong, clear peak between 0.5 and 5 eV, but rises to 49 μm² per μm³ by 5 eV. The sphere's plasmon needs ε₁ near −3.5 and a small ε₂.", "From 3.63 eV to 4.31 eV, ε₁ is negative for one polarisation and positive for another, and that is the widest of several such stretches. But to count as hyperbolic it has to be larger in size than ε₂ in both, and no such range is 0.05 eV wide. Within that stretch it comes nearest at 3.79 eV, where ε is −0.18 + 15i along a, 1.2 + 17i along b and −1.2 + 16i along c.", "The remaining notes are on the crystal's structure and ground state.", "The crystal lies 63 meV per atom above another structure of this formula, one built by analogy with a form of ScNiCu, in space group Cmcm."]}, "run_times": {"this_property": ["r²SCAN single point with independent-particle optics (6 atoms, 672 k-points, 336-point k-mesh for the optics, 112 bands, k·p interpolation between the k-points): 2.0 min on 4 vCPUs (Intel Xeon)."]}}